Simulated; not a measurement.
{"formula": "Cu5ZnGa2", "space_group": "P4/mmm", "property": "optical response and colour of a metal", "method": {"name": "r²SCAN", "program": "dft", "known_error": "In our tests on 21 metals, its reflectance near 633 nm missed the measured one by 4 percentage points in the median, but by 19 to 28 in copper, TiN and AuAl₂, and in an earlier test by 38 in VN."}, "notes": ["The spectrum is that of independent particles, without local fields or spin–orbit coupling. The free electrons' damping isn't calculated, but taken as 0.1 eV. The transitions between bands are smeared by 0.1 eV, and their lifetimes, which would smooth peaks and dips, are left out.", "A reflectance is a flat surface's at normal incidence, and the colour is that of its mirror reflection in daylight. They and ε are means over polarisations. The film is free-standing and has that mean ε, and the sunlight is AM1.5G. The sphere is far smaller than the wavelength, and a value for a range is a mean over photon energy. The dip is the lowest clear local minimum from 390 to 750 nm, and its place is only rough.", "r²SCAN puts the filled d bands of Cu too high, so any transitions from them begin too low, in a true metal by some tenths of an eV.", "The lowest plasmon is taken as the first energy at which ε₁ rises through zero with an ε₂ under 2, or under 5 if that zero is sharp. The strongest peak of energy loss can lie far higher. Over 8 eV ε₁ often grazes zero, so the plasmon can be many eV wide, and another zero could have counted. Its energy hasn't been tested against measurement."], "values": {"unscreened_plasma_energy_of_free_electrons_eV": 8.78, "polarisation_of_plasmon_and_onset": "none, as they are those of the mean ε", "lowest_plasmon_eV": 14.29, "interband_onset_eV": null, "reflectance_percent": {"450 nm": 55, "550 nm": 48, "633 nm": 42, "650 nm": 59}, "permittivity_at_633_nm": {"ε1": -1.9, "ε2": 5.1}, "dip_in_reflectance": {"wavelength_nm": 620, "reflectance_percent": 36}, "interband_ε2": {"0.5 eV": 27, "0.75 eV": 5.8, "1 eV": 2.4, "1.25 eV": 1.3, "1.5 eV": 1.0, "2 eV": 5.5, "3 eV": 14, "5 eV": 6.9}, "plasmonic_quality_−ε1/ε2_at_633_nm": 0.37, "colour_CIELAB": {"L*": 74, "a*": -3, "b*": -9, "C*": 9}, "sunlight_absorbed_by_an_opaque_piece_percent": 25, "daylight_through_a_10_nm_film_percent": 34, "width_of_hyperbolic_range_eV": 0.0, "absorption_of_a_small_sphere_in_water_um2_per_um3": {"400 to 700 nm": 20, "700 to 1350 nm": 1.4}, "mean_interband_ε2_from_800_to_2500_nm": 4.9}, "structure": {"cell": {"a": 4.133, "c": 5.833}, "sites": [["Cu", "1a", 0, 0, 0], ["Cu", "4i", 0, 0.5, 0.2473], ["Zn", "1d", 0.5, 0.5, 0.5], ["Ga", "1b", 0, 0, 0.5], ["Ga", "1c", 0.5, 0.5, 0]], "relaxed_in": "r²SCAN", "starting_structure": "a calculated one from the Open Quantum Materials Database"}, "ground_state": {"method": "r²SCAN", "program": "dft", "energy_above_hull_meV_per_atom": 32, "magnetic_order": "none"}, "notes_on_the_results": {"notes": ["The free electrons' plasma energy is 8.78 eV (8.8 across c and 8.7 along c). The mean ε₁ first rises through zero at 2.01 eV, but with an ε₂ of 6.8 that is too damped to count as a plasmon. The lowest zero that is sharp, or has little loss, is the plasmon at 14.29 eV.", "Up to 8 eV, the mean ε₂ of the transitions between bands has a local peak of 16 at 2.6 eV. It is already over 1 at 0.3 eV, the lowest energy that is looked at, so no onset is given. A clear window, in which it stays under 1 just above the plasmon, is looked for only where the plasmon lies under 5 eV.", "At 633 nm, depending on the polarisation, it reflects 42% across c and 40% along c, a contrast of 2 points.", "Between 0.5 and 5 eV, a small sphere of it in water absorbs with its most prominent peak at 1.91 eV, where its cross-section for each volume is 52 μm² per μm³ and ε is −4.2 + 2.9i. By 5 eV that cross-section has risen further, to 75. The sphere's plasmon needs ε₁ near −3.5 and a small ε₂.", "From 2.28 eV to 2.40 eV, ε₁ is negative for one polarisation and positive for another. But to count as hyperbolic it has to be larger in size than ε₂ in both, and no such range is 0.05 eV wide. Within that stretch it comes nearest at 2.34 eV, where ε is −0.65 + 16i across c and 0.79 + 16i along c."]}, "run_times": {"this_property": ["r²SCAN single point with independent-particle optics (8 atoms, 576 k-points, 101 bands, k·p interpolation between the k-points): 91 s on 4 vCPUs (AMD EPYC)."]}}